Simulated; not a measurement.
{"formula": "Nb2CAs", "space_group": "P6_3/mmc", "property": "relaxed structure and ground state", "method": {"name": "rev-vdW-DF2", "program": "VASP 6.6.1", "in_general": "The crystal is relaxed with density functional theory in VASP, a plane-wave PAW code, using rev-vdW-DF2, a nonlocal van der Waals functional, with spin. DFT starts from a learned potential's guess (PET-MAD or PET-OMat) where that lies near the starting structure, and from the starting structure too where the guess goes far. A few collinear magnetic orders are tried wherever a moment survives, and the relaxation keeps the starting symmetry unless such an order lowers it. All this is at 0 K, for perfectly ordered crystals, without zero-point energy, spin–orbit coupling or a Hubbard U. VASP gives the energies, forces and stresses, and our own optimiser moves the atoms and the cell, with the stress corrected for the finite cutoff."}, "structure": {"cell": {"a": 3.326, "c": 11.943}, "sites": [["Nb", "4f", "1/3", "2/3", 0.5943], ["C", "2a", 0, 0, 0], ["As", "2c", "1/3", "2/3", 0.25]], "relaxed_in": "rev-vdW-DF2", "starting_structure": "a calculated one from the Materials Project", "before_relaxation": {"space_group": "P6_3/mmc", "cell": {"a": 3.357, "c": 11.932}, "sites": [["Nb", "4f", "1/3", "2/3", 0.5947], ["C", "2a", 0, 0, 0], ["As", "2c", "1/3", "2/3", 0.25]]}}, "values": {"volume_Å3_per_atom": 14.3, "density_g_per_cm3": 7.92, "formation_energy_eV_per_atom": -0.712, "band_gap_eV": 0.0, "magnetic_order": "none"}, "notes_on_the_results": {"notes": ["Relaxed Nb₂CAs: space group P6_3/mmc, 8 atoms in the primitive cell, 14.30 Å³ per atom, 7.92 g/cm³", "Neighbours: Nb has 3 C at 2.23 Å, 3 As at 2.67 Å and 9 Nb (3 at 2.96 and 6 at 3.33 Å) [NbC₃As₃ octahedron, angles 77 to 97°]. C has 6 Nb at 2.23 Å. As has 6 Nb at 2.67 Å.", "Formation energy: −0.712 eV per atom, from bcc Nb (space group Im-3m), graphite (space group P6_3/mmc) and grey As (space group R-3m).", "Magnetism: no moments. No lower state came from starting with parallel spins.", "Band gap (rev-vdW-DF2): none, so it is a metal. The density of states at the Fermi level, averaged over about 0.1 eV, is 0.38 per eV per atom."]}, "run_times": {"this_calculation": ["VASP, rev-vdW-DF2 single point, 4 runs (8 atoms): from 35 s (300 k-points, light settings) to 93 s (300 k-points, spin-polarised, light settings) on 16 vCPUs, summing to 4.5 min.", "The learned potential PET-OMat, finite-difference Hessian to precondition DFT's relaxation, 2 runs (8 atoms): 12 s each on 4 vCPUs (AMD EPYC).", "VASP, rev-vdW-DF2 relaxation, 2 runs (8 atoms): 3.3 min (243 k-points, 4 steps) and 4.4 min (576 k-points, 3 steps) on 16 vCPUs.", "VASP, rev-vdW-DF2 single point with band energies (8 atoms, 576 k-points, bands at 108 k-points): 2.3 min on 16 vCPUs (AMD EPYC).", "Together these used 3.9 vCPU-hours."]}}